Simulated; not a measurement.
{"series": "Mg adatoms on faces of W", "what_changes": "the face", "about": "These values are gathered from the members' own records, and the series may have further members that aren't given here. A pair of members is compared in the methods that have both. The methods disagree on it if two put it in opposite orders, each by more than any stated margin, and it's otherwise too close to tell if one is within that margin. Signs are counted likewise. A percentage is null where the mean size is within the margin. Agreement between methods doesn't show that they're right.", "quantities": [{"quantity": "barrier for hopping, in the easiest direction, in eV", "methods_and_checks": ["Plane-wave PAW in the DFT code. Sites and paths were searched on a learned potential that was corrected to each member's first method, and were converged in every semilocal one, while any hybrid's values are single points. A barrier for hopping is the highest saddle on the lowest route that was found from the adatom's lowest site to a copy of it, less that site's energy. On flat faces, mostly of metals, r²SCAN+rVV10's barriers have a median error of 26% against 87 measurements, which misses our mark of 20%."], "members": [{"member": "W(100)", "note": "Its own record lists a doubt.", "r²SCAN+rVV10": 0.532, "PBEsol": 0.543, "RPBE": 0.482}, {"member": "W(110)", "r²SCAN+rVV10": 0.25, "PBEsol": 0.241, "RPBE": 0.223}, {"member": "W(211)", "note": "Its own record lists a doubt.", "PBEsol": 0.249, "r²SCAN+rVV10": 0.243, "RPBE": 0.233}], "agreement": {"margin": 0.02, "all methods": {"on_each_member's_sign": {"agree": 3, "disagree": 0}, "on_each_pair's_order": {"agree": 2, "disagree": 0, "too_close_to_tell": 1}}, "PBEsol against r²SCAN+rVV10": {"on_each_member's_sign": {"agree": 3, "disagree": 0}, "on_each_pair's_order": {"agree": 2, "disagree": 0, "too_close_to_tell": 1}, "mean_difference": 0.00267, "mean_absolute_difference_as_percent_of_the_mean_size": 2.5, "mean_absolute_difference_in_changes_between_members_as_percent_of_their_mean_size": 6.9}, "RPBE against r²SCAN+rVV10": {"on_each_member's_sign": {"agree": 3, "disagree": 0}, "on_each_pair's_order": {"agree": 2, "disagree": 0, "too_close_to_tell": 1}, "mean_difference": -0.029, "mean_absolute_difference_as_percent_of_the_mean_size": 8.5, "mean_absolute_difference_in_changes_between_members_as_percent_of_their_mean_size": 13.8}}}, {"quantity": "barrier for hopping, in any other direction, in eV", "methods_and_checks": ["Plane-wave PAW in the DFT code. Sites and paths were searched on a learned potential that was corrected to each member's first method, and were converged in every semilocal one, while any hybrid's values are single points. A barrier for hopping is the highest saddle on the lowest route that was found from the adatom's lowest site to a copy of it, less that site's energy. On flat faces, mostly of metals, r²SCAN+rVV10's barriers have a median error of 26% against 87 measurements, which misses our mark of 20%."], "members": [{"member": "W(100)", "note": "Its own record lists a doubt.", "r²SCAN+rVV10": 0.706, "PBEsol": 0.71, "RPBE": 0.61}, {"member": "W(211)", "note": "Its own record lists a doubt.", "PBEsol": 1.123, "r²SCAN+rVV10": 1.143, "RPBE": 0.994}], "agreement": {"margin": 0.02, "all methods": {"on_each_member's_sign": {"agree": 2, "disagree": 0}, "on_each_pair's_order": {"agree": 1, "disagree": 0}}, "PBEsol against r²SCAN+rVV10": {"on_each_member's_sign": {"agree": 2, "disagree": 0}, "on_each_pair's_order": {"agree": 1, "disagree": 0}, "mean_difference": -0.008, "mean_absolute_difference_as_percent_of_the_mean_size": 1.3, "mean_absolute_difference_in_changes_between_members_as_percent_of_their_mean_size": 5.5}, "RPBE against r²SCAN+rVV10": {"on_each_member's_sign": {"agree": 2, "disagree": 0}, "on_each_pair's_order": {"agree": 1, "disagree": 0}, "mean_difference": -0.122, "mean_absolute_difference_as_percent_of_the_mean_size": 13.3, "mean_absolute_difference_in_changes_between_members_as_percent_of_their_mean_size": 12.1}}}, {"quantity": "adsorption energy, in eV", "methods_and_checks": ["Plane-wave PAW in the DFT code. Sites and paths were searched on a learned potential that was corrected to each member's first method, and were converged in every semilocal one, while any hybrid's values are single points. An adsorption energy is from the clean slab and the free atom, and is negative where the atom binds. Against 26 measured adsorption energies of metal atoms, nearly all on metals, r²SCAN+rVV10's median error is 26% (0.53 eV; always guessing the measured median gives 15%), and it binds too strongly in 21. That misses our mark of 10%."], "members": [{"member": "W(100)", "note": "Its own record lists a doubt.", "r²SCAN+rVV10": -2.662, "PBEsol": -2.509, "RPBE": -1.971}, {"member": "W(110)", "r²SCAN+rVV10": -2.448, "PBEsol": -2.294, "RPBE": -1.79}, {"member": "W(211)", "note": "Its own record lists a doubt.", "PBEsol": -2.72, "r²SCAN+rVV10": -2.863, "RPBE": -2.158}], "agreement": {"margin": 0.02, "all methods": {"on_each_member's_sign": {"agree": 3, "disagree": 0}, "on_each_pair's_order": {"agree": 3, "disagree": 0}}, "PBEsol against r²SCAN+rVV10": {"on_each_member's_sign": {"agree": 3, "disagree": 0}, "on_each_pair's_order": {"agree": 3, "disagree": 0}, "mean_difference": 0.15, "mean_absolute_difference_as_percent_of_the_mean_size": 5.6, "mean_absolute_difference_in_changes_between_members_as_percent_of_their_mean_size": 2.7}, "RPBE against r²SCAN+rVV10": {"on_each_member's_sign": {"agree": 3, "disagree": 0}, "on_each_pair's_order": {"agree": 3, "disagree": 0}, "mean_difference": 0.685, "mean_absolute_difference_as_percent_of_the_mean_size": 25.8, "mean_absolute_difference_in_changes_between_members_as_percent_of_their_mean_size": 11.3}}}]}